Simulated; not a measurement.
{"formula": "MgMoO4", "space_group": "C2/m", "property": "Bader charges", "method": {"name": "r²SCAN, with Bader's analysis of the density", "program": "our DFT code", "known_error": "In our tests on over 100 crystals, our DFT code's and VASP's mean charges of an element differed by 0.01 e in the median, and by about 0.3 e at most, in perchlorates, where our DFT code's match a calculation with all the electrons."}, "notes": ["Sites are numbered by element in the order of the structure's list, and are given only where an element's atoms differ by 0.05 e or more.", "A Bader charge is not an oxidation state: in a salt it's usually smaller, and in an alloy it also counts how the atoms share the space.", "Our own script averages the atoms' charges, and gives any maximum of the density on a bond between two like atoms of a non-metal or metalloid to those atoms.", "The remaining notes are on the crystal's structure and ground state.", "In a wide-gap oxide of Ti, V, Nb, Ta, Mo or W, the gap in r²SCAN is typically 0 to 15% below the measured edge of absorption, by our tests."], "values": {"mean_charges_e": {"Mg": 1.78, "Mo": 2.76, "O": -1.14}, "charges_of_unlike_sites_e": {"O1": -1.31, "O2": -1.12, "O3": -1.22, "O4": -1.05, "O5": -1.05}, "mean_basin_volumes_Å3": {"Mg": 4.7, "Mo": 10.8, "O": 16.1}}, "structure": {"cell": {"a": 10.289, "b": 9.277, "c": 7.041, "beta": 107.12}, "sites": [["Mg", "4g", 0, 0.1792, 0], ["Mg", "4i", 0.2009, 0, 0.3578], ["Mo", "4h", 0, 0.2497, 0.5], ["Mo", "4i", 0.2698, 0, 0.905], ["O", "4i", 0.1407, 0, 0.0392], ["O", "4i", 0.1996, 0, 0.6453], ["O", "8j", 0.0417, 0.1527, 0.3037], ["O", "8j", 0.1343, 0.3441, 0.0282], ["O", "8j", 0.1419, 0.3555, 0.6084]], "relaxed_in": "r²SCAN", "starting_structure": "a measured one from the Crystallography Open Database"}, "ground_state": {"method": "r²SCAN", "program": "our DFT code", "energy_above_hull_meV_per_atom": 0, "magnetic_order": "none"}, "run_times": {"this_property": ["Our DFT code, r²SCAN single point with Bader charges (24 atoms, 120 k-points): 7 s on 16 vCPUs (AMD EPYC)."]}}